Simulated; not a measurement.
{"formula": "Cs3SmTb2Te6", "space_group": "C2/m", "property": "refractive index and optical absorption", "method": {"name": "r²SCAN+rVV10 by independent particles, moved to HSE06's gap, without excitons, local fields, phonons or spin–orbit coupling", "program": "our DFT code", "known_error": "We have no test with 4f electrons held in the core, and in our tests on 54 other crystals with direct gaps over 1.2 eV, it missed the refractive index measured below the gap by 3% on average."}, "notes": ["If p, d or f levels of Te form a band edge, spin–orbit coupling mixes them, which can brighten a weak or forbidden transition, though not one that parity forbids. The 4f electrons of Sm and Tb are held in the core, so every transition from or to them is missing, and the real crystal can absorb light below these onsets.", "The onsets share the error of HSE06's gap. In our tests on six semiconductors with 4f electrons in the core, HSE06's gap was narrower than the measured one, mostly an edge of absorption, by 0.35 eV on average and by up to 0.6.", "Coordinates of k are in the reciprocal axes of the conventional cell.", "The remaining notes are on the crystal's structure and ground state.", "Sm and Tb are calculated as trivalent, with their 4f electrons held in the core, so those moments and levels are left out. Their PAW files are pslibrary's, regenerated with an added f projector that was set by agreement with VASP.", "Sm's empty 4f level may really lie below the conduction band, and narrow the gap.", "The gap in r²SCAN+rVV10 is typically 20 to 30% too narrow, by our tests.", "With spin–orbit coupling a gap in r²SCAN+rVV10 is usually too narrow, so it needn't be nearer the real one than the gap without.", "The ground state's values with spin–orbit coupling are our DFT code's without it, plus the changes that VASP finds in r²SCAN, since our DFT code can't add it with our PAW files that hold 4f electrons in the core."], "caution": "Some of these results are doubtful; see the notes after them.", "structure": {"cell": {"a": 7.843, "b": 13.584, "c": 9.241, "beta": 106.43}, "sites": [["Cs", "2a", 0, 0, 0], ["Cs", "4g", 0, 0.3348, 0], ["Sm", "2d", 0, 0.5, 0.5], ["Tb", "4h", 0, 0.1668, 0.5], ["Te", "4i", 0.2271, 0, 0.6925], ["Te", "8j", 0.2329, 0.3315, 0.6932]], "relaxed_in": "r²SCAN+rVV10", "starting_structure": "a calculated one from the Alexandria database"}, "values": {"refractive_index_at_long_wavelengths": 2.48, "electronic_permittivity": 6.14, "refractive_index_at_589_nm": 2.78, "refractive_index_at_589_nm_by_polarisation": {"perpendicular to the ab plane": 2.63, "along b": 2.85, "along a": 2.85}, "birefringence_at_long_wavelengths": 0.119, "birefringence_at_589_nm": 0.227, "abbe_number": null, "onset_of_direct_absorption_at_1_per_μm_eV": 2.73, "onset_above_band_gap_eV": 0.86, "onset_of_direct_absorption_at_10_per_μm_eV": 2.82, "direct_absorption_at_589_nm_per_μm": 0, "efficiency_of_an_ideal_solar_cell_0.5_μm_thick_by_direct_absorption_percent": 5.3}, "ground_state": {"method": "r²SCAN+rVV10", "program": "our DFT code", "energy_above_hull_meV_per_atom": 1, "magnetic_order_without_4f_moments": "none"}, "notes_on_the_results": {"notes": ["Every transition is moved up by 0.42 eV, which makes the least direct gap 2.49 eV, as in HSE06. The band gap in HSE06 is 1.87 eV, and without phonons nothing is absorbed between the two.", "The transition across r²SCAN+rVV10's least direct gap, at a point near k = (0.51, 0.3, −0.45), is forbidden or nearly so: its Kane energy 2|p|²/m is under 0.01 eV. The first transition at that point whose mean Kane energy is 1 eV or more lies 0.34 eV higher.", "The polarisations' onsets lie close together: their spread, from where one reaches 1 per μm to where all do, is 0.03 eV.", "Up to 9 eV, the mean ε₂, smoothed by 0.1 eV, has peaks of 10 at 3.2 eV, 9.0 at 5.2 eV and 8.1 at 6.1 eV.", "The mean index rises by 0.4038 from 656 to 486 nm, for an Abbe number of 4.4, which doesn't count, since the crystal absorbs at or near those wavelengths.", "Sunlight (AM1.5G) offers 17.7 mA/cm² above the band gap of 1.87 eV, of which a film 500 nm thick on a mirror, with no reflection at its front, absorbs 3.8 by direct transitions. With only the radiative loss of a perfect absorber with that gap, a film's efficiency would be 5.3%. With so indirect a gap a real film also absorbs with a phonon's help, as silicon does, and could be far more efficient.", "Spin–orbit coupling, which is left out, narrows the least direct gap by an estimated 0.13 eV, and may move the onsets by as much. A solar cell's efficiency could be far from this one.", "The remaining notes are on the crystal's structure and ground state.", "The ground state's band edges weren't searched for again with spin–orbit coupling, so its gap with that may be too wide."]}, "run_times": {"this_property": ["Our DFT code, HSE06 single point with band energies (12 atoms, 36 k-points, bands at 4 k-points): 3.4 min on 32 vCPUs (Intel Xeon).", "Our DFT code, r²SCAN+rVV10 single point with independent-particle optics (12 atoms, 40 k-points, 20-point k-mesh for the optics, 172 bands, k·p interpolation between the k-points): 3.2 min on 4 vCPUs (Intel Xeon).", "Our DFT code, r²SCAN+rVV10 single point with independent-particle optics (12 atoms, 40 k-points, 1 k-point for the optics, 42 empty bands): 64 s on 4 vCPUs (Intel Xeon).", "Together these used 2.1 vCPU-hours."]}}